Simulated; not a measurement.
{"formula": "RhAs3", "space_group": "Im-3", "property": "the elastic constants, and the bulk, shear and Young's moduli", "method": {"name": "small strains, starting from the crystal as relaxed in rev-vdW-DF2", "program": "VASP 6.6.1", "run_in": "rev-vdW-DF2", "as_run": ["VASP strained the relaxed crystal, in rev-vdW-DF2."], "in_general": "The cell is strained slightly along each independent direction, its atoms are relaxed, and the elastic constants are read from the stresses, in the ground state's own method and magnetic order. The moduli are Hill's means for a dense polycrystal at 0 K. They say how a perfect crystal gives at first, and nothing of when it yields or breaks. Our DFT code, VASP or ABINIT gives the forces and stresses, and our own scripts fit the constants to them. Outside our DFT code they also relax the atoms, and they correct VASP's stress for its cutoff."}, "notes": ["VASP strained the relaxed crystal, in rev-vdW-DF2."], "values": {"bulk_modulus_in_GPa": 120, "shear_modulus_in_GPa": 75, "Young's_modulus_in_GPa": 186}, "structure": {"cell": {"a": 8.532}, "sites": [["Rh", "8c", 0.25, 0.25, 0.25], ["As", "24g", 0, 0.1465, 0.3479]], "relaxed_in": "rev-vdW-DF2", "starting_structure": "a measured one from the Crystallography Open Database"}, "notes_on_the_results": {"notes": ["Elastic constants in GPa (atoms relaxed under strains of about 2%): C₁₁ = 228, C₁₂ = 65.4, C₄₄ = 70.6.", "A polycrystal, by Hill's mean: bulk modulus 120 GPa, shear modulus 74.8 GPa, Young's modulus 186 GPa, Poisson's ratio 0.24."]}, "run_times": {"this_calculation": ["The learned potential PET-OMat, finite-difference Hessian to precondition DFT's relaxation, 2 runs (16 atoms): 10 s each on 4 vCPUs (AMD EPYC).", "VASP, rev-vdW-DF2 relaxation in a fixed cell for the elastic constants, 2 runs (16 atoms, 8×8×8 k-mesh, 3 steps): 22 to 26 min each on 32 vCPUs (AMD EPYC).", "Together these used 26 vCPU-hours."]}}